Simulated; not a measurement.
{"series": "surface segregation, as the face changes (dopant: Bi; its sublattice: anion sites; crystal: GaAs; cover: none)", "what_changes": "the face", "about": "These values are gathered from the members' own records, and the series may have further members that aren't given here. A pair of members is compared in the methods that have both. The methods disagree on it if two put it in opposite orders, each by more than any stated margin, and it's otherwise too close to tell if one is within that margin. Signs are counted likewise. A percentage is null where the mean size is within the margin. Agreement between methods doesn't show that they're right.", "quantities": [{"quantity": "the segregation energy from a deep layer to the lowest site in the outermost layer of the atoms that it replaces, with any cover left in place, in eV", "methods_and_checks": ["Plane-wave PAW DFT on slabs in the DFT code, with no zero-point terms. The structures were relaxed with r²SCAN+rVV10, and any other method is a single point on those. This sort of step missed our check against measurements. Against 6 measured segregation enthalpies on Si(001) and Ge(001), r²SCAN+rVV10 was off by 0.29 eV on average (53% of their mean size), and too low in 4. On the same structures the error was 0.30 eV (53%) in HSE06-D3(BJ), 0.26 eV (47%) in rev-vdW-DF2, 0.28 eV (51%) in RPBE. Of 9 differences over 0.3 eV between those cases, r²SCAN+rVV10 had the right sign in 8, and was off by 0.39 eV (72%) on average. The references are all one laboratory's, from growth that may not have reached equilibrium, and no compound was checked. RPBE has no dispersion term, so can put a state that dispersion binds, as it does a large adsorbed molecule, far too high. The methods' agreement is therefore also counted without it. "], "members": [{"member": "(001)-c(4×4)β", "r²SCAN+rVV10": -1.5, "HSE06-D3(BJ)": -1.41, "rev-vdW-DF2": -1.35, "RPBE": -1.4, "ωB97M-V": -1.45}, {"member": "(001)-β2(2×4)", "r²SCAN+rVV10": -1.03, "HSE06-D3(BJ)": -0.94, "rev-vdW-DF2": -0.99, "RPBE": -1.08, "ωB97M-V": -0.96}, {"member": "(110)", "r²SCAN+rVV10": -0.83, "HSE06-D3(BJ)": -0.75, "rev-vdW-DF2": -0.83, "RPBE": -0.87, "ωB97M-V": -0.78}, {"member": "(111)A-2×2", "r²SCAN+rVV10": -0.67, "HSE06-D3(BJ)": -0.62, "rev-vdW-DF2": -0.67, "RPBE": -0.69, "ωB97M-V": -0.57}, {"member": "(111)B-2×2", "r²SCAN+rVV10": -1.23, "HSE06-D3(BJ)": -1.1, "rev-vdW-DF2": -1.16, "RPBE": -1.26, "ωB97M-V": -1.12}], "agreement": {"margin": 0.03, "all methods but RPBE": {"on_each_member's_sign": {"agree": 5, "disagree": 0}, "on_each_pair's_order": {"agree": 10, "disagree": 0}}, "all methods": {"on_each_member's_sign": {"agree": 5, "disagree": 0}, "on_each_pair's_order": {"agree": 10, "disagree": 0}}, "HSE06-D3(BJ) against r²SCAN+rVV10": {"on_each_member's_sign": {"agree": 5, "disagree": 0}, "on_each_pair's_order": {"agree": 10, "disagree": 0}, "mean_difference": 0.088, "mean_absolute_difference_as_percent_of_the_mean_size": 8.4, "mean_absolute_difference_in_changes_between_members_as_percent_of_their_mean_size": 8.3}, "rev-vdW-DF2 against r²SCAN+rVV10": {"on_each_member's_sign": {"agree": 5, "disagree": 0}, "on_each_pair's_order": {"agree": 10, "disagree": 0}, "mean_difference": 0.052, "mean_absolute_difference_as_percent_of_the_mean_size": 4.9, "mean_absolute_difference_in_changes_between_members_as_percent_of_their_mean_size": 18.0}, "ωB97M-V against r²SCAN+rVV10": {"on_each_member's_sign": {"agree": 5, "disagree": 0}, "on_each_pair's_order": {"agree": 10, "disagree": 0}, "mean_difference": 0.076, "mean_absolute_difference_as_percent_of_the_mean_size": 7.2, "mean_absolute_difference_in_changes_between_members_as_percent_of_their_mean_size": 8.3}, "RPBE against r²SCAN+rVV10": {"on_each_member's_sign": {"agree": 5, "disagree": 0}, "on_each_pair's_order": {"agree": 10, "disagree": 0}, "mean_difference": -0.008, "mean_absolute_difference_as_percent_of_the_mean_size": 4.6, "mean_absolute_difference_in_changes_between_members_as_percent_of_their_mean_size": 15.5}}}, {"quantity": "the segregation energy from a deep layer to the lowest site in the second outermost layer of the atoms that it replaces, with any cover left in place, in eV", "methods_and_checks": ["Plane-wave PAW DFT on slabs in the DFT code, with no zero-point terms. The structures were relaxed with r²SCAN+rVV10, and any other method is a single point on those. This sort of step missed our check against measurements. Against 6 measured segregation enthalpies on Si(001) and Ge(001), r²SCAN+rVV10 was off by 0.29 eV on average (53% of their mean size), and too low in 4. On the same structures the error was 0.30 eV (53%) in HSE06-D3(BJ), 0.26 eV (47%) in rev-vdW-DF2, 0.28 eV (51%) in RPBE. Of 9 differences over 0.3 eV between those cases, r²SCAN+rVV10 had the right sign in 8, and was off by 0.39 eV (72%) on average. The references are all one laboratory's, from growth that may not have reached equilibrium, and no compound was checked. RPBE has no dispersion term, so can put a state that dispersion binds, as it does a large adsorbed molecule, far too high. The methods' agreement is therefore also counted without it. "], "members": [{"member": "(001)-c(4×4)β", "r²SCAN+rVV10": -1.03, "HSE06-D3(BJ)": -0.98, "rev-vdW-DF2": -0.96, "RPBE": -0.98, "ωB97M-V": -1.01}, {"member": "(001)-β2(2×4)", "r²SCAN+rVV10": -1.07, "HSE06-D3(BJ)": -1.02, "rev-vdW-DF2": -0.98, "RPBE": -1.0, "ωB97M-V": -1.04}, {"member": "(110)", "r²SCAN+rVV10": -0.14, "HSE06-D3(BJ)": -0.1, "rev-vdW-DF2": -0.16, "RPBE": -0.16, "ωB97M-V": -0.1}, {"member": "(111)A-2×2", "r²SCAN+rVV10": -0.1, "HSE06-D3(BJ)": -0.09, "rev-vdW-DF2": -0.1, "RPBE": -0.12, "ωB97M-V": -0.1}, {"member": "(111)B-2×2", "r²SCAN+rVV10": -0.64, "HSE06-D3(BJ)": -0.62, "rev-vdW-DF2": -0.61, "RPBE": -0.58, "ωB97M-V": -0.63}], "agreement": {"margin": 0.03, "all methods but RPBE": {"on_each_member's_sign": {"agree": 5, "disagree": 0}, "on_each_pair's_order": {"agree": 8, "disagree": 0, "too_close_to_tell": 2}}, "all methods": {"on_each_member's_sign": {"agree": 5, "disagree": 0}, "on_each_pair's_order": {"agree": 8, "disagree": 0, "too_close_to_tell": 2}}, "HSE06-D3(BJ) against r²SCAN+rVV10": {"on_each_member's_sign": {"agree": 5, "disagree": 0}, "on_each_pair's_order": {"agree": 9, "disagree": 0, "too_close_to_tell": 1}, "mean_difference": 0.034, "mean_absolute_difference_as_percent_of_the_mean_size": 5.7, "mean_absolute_difference_in_changes_between_members_as_percent_of_their_mean_size": 3.9}, "rev-vdW-DF2 against r²SCAN+rVV10": {"on_each_member's_sign": {"agree": 5, "disagree": 0}, "on_each_pair's_order": {"agree": 9, "disagree": 0, "too_close_to_tell": 1}, "mean_difference": 0.034, "mean_absolute_difference_as_percent_of_the_mean_size": 7.0, "mean_absolute_difference_in_changes_between_members_as_percent_of_their_mean_size": 10.2}, "ωB97M-V against r²SCAN+rVV10": {"on_each_member's_sign": {"agree": 5, "disagree": 0}, "on_each_pair's_order": {"agree": 8, "disagree": 0, "too_close_to_tell": 2}, "mean_difference": 0.02, "mean_absolute_difference_as_percent_of_the_mean_size": 3.4, "mean_absolute_difference_in_changes_between_members_as_percent_of_their_mean_size": 3.5}, "RPBE against r²SCAN+rVV10": {"on_each_member's_sign": {"agree": 5, "disagree": 0}, "on_each_pair's_order": {"agree": 9, "disagree": 0, "too_close_to_tell": 1}, "mean_difference": 0.028, "mean_absolute_difference_as_percent_of_the_mean_size": 7.4, "mean_absolute_difference_in_changes_between_members_as_percent_of_their_mean_size": 9.2}}}]}